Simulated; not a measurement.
{"formula": "CsNbB2O6", "space_group": "Pmn2_1", "property": "an insulator's quasiparticle gap, as photoemission measures it", "method": {"name": "G₀W₀, starting from the crystal as relaxed in r²SCAN", "program": "dft", "settings": {"start": "HSE06"}, "as_run": ["G₀W₀ from HSE06, by the DFT code, on the structure that r²SCAN relaxed in the DFT code, with the screening's full dependence on frequency and without spin–orbit coupling or phonons."], "by_quantity": ["band gap, least direct gap: G₀W₀ from HSE06"], "in_general": "One step of many-body perturbation theory corrects a starting functional's band edges for screened exchange and correlation. Excitons, phonons and spin–orbit coupling, which usually lower absorption edges, are left out. Started from r²SCAN it averaged 0.1 eV above 24 simple solids' measured gaps, and started from HSE06 0.3, scattering by 0.2. From r²SCAN, shallow filled d levels left gaps too narrow, by 1.4 eV in CuCl and 0.5 in ZnO, probably partly because our basis is incomplete. The DFT code calculates the quasiparticle levels. Our own scripts extrapolate them in plane waves and k-points, interpolate the corrections onto the crystal's denser bands, and for heavy atoms may estimate spin–orbit coupling from its effect in r²SCAN."}, "notes": ["G₀W₀ from HSE06, by the DFT code, on the structure that r²SCAN relaxed in the DFT code, with the screening's full dependence on frequency and without spin–orbit coupling or phonons."], "structure": {"cell": {"a": 7.579, "b": 3.996, "c": 9.766}, "sites": [["Cs", "2a", 0, 0.0305, 0], ["Nb", "2a", 0, 0.3859, 0.3897], ["B", "4b", 0.1632, 0.5111, 0.678], ["O", "2a", 0, 0.5346, 0.7439], ["O", "2a", 0, 0.937, 0.3889], ["O", "4b", 0.1765, 0.4408, 0.5429], ["O", "4b", 0.191, 0.4346, 0.2551]], "relaxed_in": "r²SCAN", "starting_structure": "a measured one from the Crystallography Open Database"}, "values": {"band_gap_by_G₀W₀_from_HSE06_in_eV": 6.19, "least_direct_gap_by_G₀W₀_from_HSE06_in_eV": 6.54, "excess_of_the_least_direct_gap_over_the_band_gap_by_G₀W₀_from_HSE06_in_eV": 0.35}, "notes_on_the_results": {"notes": ["Band gap by G₀W₀: 6.19 eV, indirect, from the zone-boundary point k = (0, 0.5, 0) to Γ. The least direct gap is 6.54 eV, at Γ. Here k is in the reciprocal axes of the conventional cell.", "In HSE06, G₀W₀'s two edge states lie 4.82 eV apart. With bare exact exchange in place of HSE06's exchange and correlation they would lie 14.0 eV apart, so screening takes back 7.8 eV. The quasiparticles' weights Z are 0.78 at the top and 0.82 at the bottom.", "Convergence: 20 k-points, with the screening and the empty bands cut off at 100 eV, give an unconverged 5.94 eV. Extrapolating the mesh, from 8 and 20 points, changes that by −0.02 eV. Extrapolating the basis, by runs with harder PAW files and cutoffs of up to 260 eV on a coarser mesh, from r²SCAN, and by a remainder that is fitted to higher cutoffs in small cells, changes it by +0.27 eV. The numerical error is about ±0.08 eV, mostly from the basis.", "Spin–orbit coupling changes r²SCAN's gap by under 0.02 eV."], "on_the_method": {"caveats": ["The numerical error is about ±0.08 eV, mostly from the basis."], "uncertainty_of_the_calculation": {"band gap": "0.08 eV"}}}, "run_times": {"this_calculation": ["G₀W₀@HSE06 quasiparticle energies with their ground state (20 atoms, 8 k-points, 736 bands, 100 eV screening cutoff): 2.6 min on 4 vCPUs (AMD EPYC).", "G₀W₀@HSE06 quasiparticle energies with their ground state (20 atoms, 20 k-points, 736 bands, 100 eV screening cutoff): 2.1 min on 16 vCPUs (Intel Xeon).", "G₀W₀@r²SCAN quasiparticle energies with their ground state, 3 runs (20 atoms, 2 k-points): from 14 s (736 bands, 100 eV screening cutoff) to 88 s (1,487 bands, 165 eV screening cutoff) on 4 vCPUs, summing to 2.8 min.", "G₀W₀@r²SCAN quasiparticle energies with their ground state (20 atoms, 2 k-points, 2,879 bands, 260 eV screening cutoff): 66 s on 16 vCPUs (AMD EPYC).", "r²SCAN single point with band energies (20 atoms, 36 k-points, bands at 8 k-points): 20 s on 4 vCPUs (AMD EPYC).", "r²SCAN+SOC single point with band energies (20 atoms, 36 k-points, with a search for the band edges over many further k-points): 30 s on 16 vCPUs (AMD EPYC).", "Together these used 82 vCPU-minutes."]}}